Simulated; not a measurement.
{"formula": "Ba6Sc2Al4O15", "space_group": "P2/c", "property": "point defect", "of": {"defect": "Er on Sc's site"}, "method": {"name": "r²SCAN supercell at one k-point, searched from several starting structures in PBEsol, corrected for its size, and set against HSE06's band edges, with the 4f electrons of Er held in the core, as many as Er³⁺ has", "program": "VASP 6.6.1, with our DFT code for the band edges and the permittivity, and pydefect 0.10.1 for the correction", "known_error": "This sort of defect wasn't checked systematically, but donors' levels deeper than 0.1 eV were 0.4 eV from measured ones on average, and anion vacancies' 0.6 eV; any level at which the 4f shell of Er gains or loses an electron is missing, and so is any charge that needs one; formation energies were 0.5 eV off for Schottky and Frenkel pairs, nearly all in halides, and a like calculation of neutral oxygen vacancies was 0.8 eV off."}, "notes": ["Charges from +2 to −2 were calculated, in a supercell of 108 atoms whose images lie 9.7 Å apart. There, at one mean-value k-point, away from Γ, VASP relaxed 17 defect structures with PBEsol, and then, with r²SCAN, the best at each charge that the defect held. A relaxation stops, often at its first step in the second functional, once it is predicted to gain under 4 meV more in the first or 8 meV in the second, and that gain is counted. One that runs out of steps may have up to 50 meV left. The size correction (after Kumagai and Oba) uses a static permittivity of 15 to 23 by axis.", "The 4f electrons of Er are held in the core, so any band edge, level or trapping that they would bring is left out.", "O₂ is taken as no richer than at 1000 K and 1 bar, and all else is at 0 K.", "An electron that might trap itself beside it wasn't sought. Only the nearest neighbours are listed, so longer bonds may be left out. HSE06 often makes so wide a gap too narrow, by a few tenths of an eV or, in the widest, by over 2 eV, so levels may lie further from one edge or both than is given, and one just inside the true gap may be missed. The edges' error also passes into the formation energies of charged states, and of those with a shallow or localised carrier.", "The remaining notes are on the crystal's structure and ground state.", "The gap in r²SCAN is typically 20 to 30% too narrow, by our tests."], "caution": "Some of these results are doubtful; see the notes after them.", "values": {"host_band_gap_eV": 5.37, "stable_charges": [0], "transition_levels": [], "formation_energy_with_fermi_level_at_valence_band_top_eV": {"0": 0.13}, "formation_energy_with_fermi_level_in_mid_gap_eV": 0.13, "growth_for_these_energies": {"favours_the_defect": "most", "chemical_potentials_from_elements_at_0_K_eV": {"Er": -8.84, "Sc": -8.45}, "in_equilibrium_with": ["solid Ba₆Er₂Al₄O₁₅ (structure by analogy)"]}}, "structure": {"cell": {"a": 7.756, "b": 5.769, "c": 18.067, "beta": 92.02}, "sites": [["Ba", "2e", 0, 0.2347, 0.25], ["Ba", "2f", 0.5, 0.1926, 0.25], ["Ba", "4g", 0.0276, 0.2475, 0.5884], ["Ba", "4g", 0.4987, 0.2533, 0.5806], ["Sc", "4g", 0.2515, 0.2496, 0.4114], ["Al", "4g", 0.2226, 0.2581, 0.7715], ["Al", "4g", 0.2492, 0.2485, 0.0535], ["O", "2e", 0, 0.7205, 0.25], ["O", "4g", 0.0563, 0.2597, 0.1037], ["O", "4g", 0.2366, 0.0038, 0.4965], ["O", "4g", 0.238, 0.4933, 0.9923], ["O", "4g", 0.2444, 0.023, 0.8347], ["O", "4g", 0.2658, 0.4843, 0.3213], ["O", "4g", 0.3174, 0.1839, 0.6902], ["O", "4g", 0.4674, 0.251, 0.0889]], "relaxed_in": "r²SCAN", "starting_structure": "a guess, made by putting other elements into another crystal's structure, and relaxing or resizing it with learned potentials"}, "ground_state": {"method": "r²SCAN", "program": "our DFT code", "energy_above_hull_meV_per_atom": 0, "magnetic_order": "none"}, "notes_on_the_results": {"notes": ["Aligned by the mean electrostatic potential, HSE06's valence-band top lies 0.77 eV below r²SCAN's, and its conduction-band bottom 0.29 eV above r²SCAN's, whose gap is 4.32 eV with the supercell's settings. Unless it is said below, a deep level stays put while those edges move, so its depth changes by that edge's shift.", "At a charge of 0, it has 6 O at 2.18 to 2.36 Å, where Sc had 6 O at 2.09 to 2.39 Å. At a charge of +1 the defect has the localised hole. 70% of its orbital is on one O, with 16% on another O nearby. The first O's bond to Al, of 1.79 Å, lengthens by 0.03 Å, its bond to Sc, of 2.20 Å, lengthens by 0.35 Å, and its 4 bonds to Ba, of 2.85 to 3.09 Å, lengthen by between 0.03 and 0.12 Å.", "The following capture's numbers are only for information, and aren't settled, since the energy of one of its two charges isn't. At a charge of +1 the defect can capture an electron from the conduction-band bottom, which frees 4.66 eV. The atoms then move, by 3.5 amu^½ Å in mass-weighted distance, and give 1.27 eV to phonons, so the emission peaks at 3.39 eV. Of that relaxation, 0.29 eV is the correction for the cell's size, mostly for the ions' polarisation beyond it. The motion and its forces are only those within the cell. By the forces that set off that motion, the phonons' mean energy is 56 meV, and so the Huang–Rhys factor is 23. That makes the band 0.63 eV wide at half its height in the cold, and 0.70 eV at 300 K. The two states' parabolas cross 2.3 eV up, which is the classical barrier to capture without light. Any error in HSE06's gap passes into these energies.", "A hole traps itself beside it by 0.71 eV, and in the perfect crystal by 0.86 eV, so the defect hardly binds it, and the energy and levels at a charge of +1 aren't counted.", "These numbers aren't settled, and are only for information. With the Fermi level at the valence-band top, the formation energy came out at 0.82 eV at a charge of +2 and −0.58 eV at +1. A localised carrier's energy is from an orbital of the distorted cell without it, and moves with its band edge from r²SCAN to HSE06. Counted from the valence-band top, the runs put the level (+1/0) at 0.71 eV."]}, "run_times": {"this_property": ["Our DFT code, r²SCAN single point (54 atoms, 12 k-points): 7 s on 16 vCPUs (AMD EPYC).", "Our DFT code, HSE06 single point with band energies (54 atoms, 8 k-points, bands at 1 k-point): 4.2 min on 32 vCPUs (Intel Xeon).", "Our DFT code, r²SCAN single point with band energies (54 atoms, 30 k-points, bands at 4 k-points): 17 s on 16 vCPUs (Intel Xeon).", "Our DFT code, r²SCAN DFPT Γ-point phonons, permittivity and Born charges with their ground state (54 atoms, 12 k-points, further k-points of its own for the field's response): 2.6 min on 16 vCPUs (AMD EPYC).", "pydefect, finite-size charge corrections, 20 runs: 2 to 9 s each on 4 vCPUs (AMD EPYC), summing to 72 s.", "Its runs, timed or not, include those on the perfect crystal, and any on an element, but not those behind its hull of competing phases."]}}